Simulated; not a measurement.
{"formula": "C8H8O2S2", "space_group": "P-1", "property": "orbital make-up of the electronic states", "method": {"name": "r²SCAN+rVV10, with Löwdin's projections of the states", "program": "our DFT code", "known_error": "In our tests on 61 crystals, our DFT code and VASP agreed within 0.05 eV on a centre and 1 point on a share nine times in ten, but another choice of orbitals often changes a share by 10 to 60% of itself, and typically moves a centre by 0.1 eV, or by 0.3 for an early metal's d and 0.7 for a metal's p."}, "notes": ["Our DFT code projects the states on free atoms' orbitals, made orthogonal by Löwdin's method, and our own script averages over energy, so counts and shares are approximate.", "A shell's centre is the mean energy of the middle 80% of its filled states, over all its element's atoms, and its marks are the means around their 10% and 90% points. Its count includes its share of the bonds, so a formally empty shell has one too.", "What a shell has below the lowest energy that is counted, as in the 2s bands of N, O and F, is left out, so its count can be short.", "Energies are from the valence-band top, and states are counted down to −12 eV. A shell may have gaps between its marks, so its centre is a mean and needn't be a level. Weight in a distant band can pull a mark far out, and the centre too.", "The shares of the highest filled and the lowest empty state are means over any states that are degenerate with them. Those within 0.3 eV can differ, since a flatter band nearby can outweigh that state.", "The rest of the states lies in shells that aren't named, such as most elements' outer s, or in no orbital, as between the atoms."], "caution": "The crystal's structure or ground state is in some doubt; see the notes after the results.", "values": {"filled_shells": {"C 2p": {"electrons_per_atom": 2.7, "centre_eV": -5.24, "lower_mark_eV": -8.9, "upper_mark_eV": -1.7}, "H 1s": {"electrons_per_atom": 0.6, "centre_eV": -5.46, "lower_mark_eV": -9.0, "upper_mark_eV": -3.0}, "O 2p": {"electrons_per_atom": 4.6, "centre_eV": -3.52, "lower_mark_eV": -6.9, "upper_mark_eV": -0.8}, "S 3p": {"electrons_per_atom": 3.7, "centre_eV": -2.95, "lower_mark_eV": -6.4, "upper_mark_eV": -0.3}}, "shares_within_0.3_eV_of_the_valence_band_top_percent": {"S 3p": 45, "C 2p": 41, "O 2p": 10, "H 1s": 3, "the rest": 1}, "shares_within_0.3_eV_of_the_conduction_band_bottom_percent": {"C 2p": 49, "O 2p": 27, "S 3p": 20, "H 1s": 2, "the rest": 2}, "shares_of_the_highest_filled_state_percent": {"C 2p": 44, "S 3p": 41, "O 2p": 12, "H 1s": 2, "the rest": 1}, "shares_of_the_lowest_empty_state_percent": {"C 2p": 48, "O 2p": 25, "S 3p": 23, "H 1s": 2, "the rest": 2}}, "structure": {"cell": {"a": 3.819, "b": 5.674, "c": 9.432, "alpha": 85.8, "beta": 79.73, "gamma": 87.53}, "sites": [["C", "2i", 0.0541, 0.4675, 0.3494], ["C", "2i", 0.146, 0.3191, 0.5888], ["C", "2i", 0.187, 0.2967, 0.4355], ["C", "2i", 0.2877, 0.1889, 0.123], ["H", "2i", 0.1182, 0.0483, 0.1783], ["H", "2i", 0.3344, 0.1406, 0.395], ["H", "2i", 0.3103, 0.1858, 0.0064], ["H", "2i", 0.4493, 0.8312, 0.8477], ["O", "2i", 0.2746, 0.1716, 0.6695], ["S", "2i", 0.0891, 0.4736, 0.1651]], "relaxed_in": "r²SCAN+rVV10", "starting_structure": "a measured one from the Crystallography Open Database"}, "ground_state": {"method": "r²SCAN+rVV10", "program": "our DFT code", "energy_above_hull_meV_per_atom": 216, "magnetic_order": "none"}, "notes_on_the_results": {"notes": ["The remaining notes are on the crystal's structure and ground state.", "Its volume ends 8% smaller than in the measured structure from which it began. The calculation leaves out thermal and zero-point expansion.", "In our tests on crystals of molecules, so narrow a gap in r²SCAN+rVV10 was typically 25 to 40% narrower than HSE06's, which may itself be too narrow."]}, "run_times": {"this_property": ["Our DFT code, r²SCAN+rVV10 single point with density of states (20 atoms, 105 k-points, 900-point k-mesh for the density of states): 28 s on 16 vCPUs (AMD EPYC)."]}}